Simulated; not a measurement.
{"formula": "CaNb2O6", "space_group": "Pbam", "property": "band gap", "method": {"name": "HSE06, without phonons or spin–orbit coupling, but for the values that name the coupling", "program": "dft"}, "notes": ["HSE06's band edges were sought on its k-mesh, at points where the ground state's bands lie at or near their edges, and where its own levels pointed to a narrower gap. So a place that symmetry doesn't fix is usually taken from those bands, and is only rough.", "Coordinates of k are in the reciprocal axes of the conventional cell."], "values": {"band_gap_eV": 4.16, "gap_type": "indirect", "valence_top_at": "near k = (0.23, 0, 0.5)", "conduction_bottom_at": "Γ", "least_direct_gap_eV": 4.55, "least_direct_gap_at": "Γ", "band_gap_with_spin_orbit_eV": 4.16}, "structure": {"cell": {"a": 5.53, "b": 11.225, "c": 3.792}, "sites": [["Ca", "2a", 0, 0, 0], ["Nb", "4h", 0.0399, 0.3578, 0.5], ["O", "4g", 0.1126, 0.3764, 0], ["O", "4h", 0.1068, 0.7888, 0.5], ["O", "4h", 0.2322, 0.5375, 0.5]], "relaxed_in": "r²SCAN", "starting_structure": "a guess, made by putting other elements into another crystal's structure, and relaxing or resizing it with learned potentials"}, "ground_state": {"method": "r²SCAN", "program": "dft", "energy_above_hull_meV_per_atom": 61, "band_gap_eV": 3.16, "magnetic_order": "none"}, "notes_on_the_results": {"notes": ["Spin–orbit coupling doesn't change the gap in r²SCAN on this structure, and so is taken not to change HSE06's.", "The remaining notes are on the crystal's structure and ground state.", "The crystal lies 61 meV per atom above another structure of this formula, a measured one (COD 9000191) in space group Pbcn."], "on_the_method": {"known_error": "In our tests on 35 oxides of early transition metals to which it gave over 4 eV, HSE06's gap was always wider than the measured one, mostly an edge of absorption, by 1.0 eV on average."}}, "run_times": {"this_property": ["HSE06 single point with band energies (18 atoms, 30 k-points, bands at 7 k-points): 23 s on 16 vCPUs (AMD EPYC).", "r²SCAN+SOC single point with band energies (18 atoms, 40 k-points, with a search for the band edges over many further k-points): 13 s on 16 vCPUs (AMD EPYC).", "Together these used 9.6 vCPU-minutes.", "Of these, the runs added for a study of the band edges with spin–orbit coupling (methods run: r²SCAN+SOC) used 3.5 vCPU-minutes.", "A calculation may also rest on runs that weren't added for it."]}}